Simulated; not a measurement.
{"stack_from_the_bottom_up": "Ru(0001) | 7 atomic planes of N-terminated TiN(111) | Mo(110)", "subject": "The electrical resistance and the adhesion of a thin crystalline layer between two conductors, as at the floor of a via in a chip's wiring.", "series": ["Ru(0001) | 7 atomic planes of N-terminated TiN(111) | another conductor (what changes is that conductor, and with it the match of the lattices)", "Mo(110) | 7 atomic planes of N-terminated TiN(111) | another conductor (what changes is that conductor, and with it the match of the lattices)"], "method": {"structure": "Plane-wave PAW r²SCAN in our DFT code, at 0 K, with a smooth cutoff centred on 510 eV and no spin–orbit coupling. The slab has 227 atoms and 95 Å², with vacuum beyond it and a dipole correction. Its crystals share one plane lattice, at which each bulk was relaxed along the normal. Each lead's outer planes keep that bulk's spacing, and the upper ones move as one block. The rest was relaxed with 10 k-points in the plane and 0.2 eV of Gaussian smearing, without spin.", "search": "The learned potentials PET-MAD-XS and PET-MAD proposed forms, in 495 relaxations and short anneals. Those varied each crystal's translation and twin, and the number of each lead's atoms at its face (by whole formula units), which come from or go to its bulk. 2 of 2 independent searches ended within 0.01 J/m² of PET-MAD's lowest. r²SCAN relaxed 5 forms, and the lowest that kept both leads' crystals whole is given. The faces, their terminations and orientation, and the repeat were chosen, and not searched. The interfaces were kept sharp, so mixing and reaction weren't tried.", "resistance": "Landauer transmission at zero bias between two semi-infinite perfect crystals, from plane-wave PAW DFT in our DFT code, in r²SCAN, PBEsol and LAK (the meta-GGA of Lebeda, Aschebrock and Kümmel), all on one structure. The junction's potential comes from a slab of 372 atoms, with about 15 Å or more of each crystal, k-points that span 38 Å or more, a Gaussian smearing of 0.1 eV and no search for lower electronic states. Each crystal's potential comes from a bulk run of its own. The plane waves fade out smoothly around 510 eV in r²SCAN, 480 eV in PBEsol and 570 eV in LAK. The conductance per area, G, is averaged over the electrons' energies at 300 K, with the atoms at rest, and is summed over 50 inequivalent k-points in r²SCAN, on a fixed mesh of 12×8. With G₁ and G₂ the perfect crystals' ballistic conductances, the specific resistance is 1/G − (1/G₁ + 1/G₂)/2, a formula that takes the arriving electrons' directions to be randomised. 1 fΩ m² is 10⁻¹⁵ Ω m².", "adhesion": "The work of adhesion parts two materials. A bare lead is left with a perfect, pure face, for which any atoms come from or go to its bulk, and a film stays on its other side. Each half keeps the stack's plane lattice, and was shaken and relaxed by r²SCAN, with no search for reconstructions. The energies are single points with 18 k-points and 0.15 eV of smearing, extrapolated to none, each with a search for lower electronic states, which tries other magnetic orders in r²SCAN only. PBEsol and RPBE use r²SCAN's structures, scaled evenly to their own mean volume of the two leads."}, "checks_and_errors": {"resistance": "This method missed its lab check. On sharp joins of 27 pairs of elemental metals, the main method differed from the resistances measured in cold, mostly sputtered multilayers by a factor of 1.8 on average, with 16 too high, and several off by over threefold. A magnet counted by a quarter of the sum of its two spins' resistances. Without the 4 pairs that mix most in those samples the mean factor was 1.6. Where two pairs' measurements differ by over 75%, it ordered them rightly 83% of the time. Through a layer of h-BN it was many orders of magnitude under the one measurement, whose transferred sheet may not have been in clean contact. We found no usable measurement for a conducting liner, a residue or a compound's join. As a second code, SIESTA with TBtrans repeated 88 of our smaller junctions in PBEsol, on the same structures and by the same formula. Of those, 53 had a liner or residue, and 81 were drawn at random. It gave no result on 2 more. It hadn't finished 2 more. Our DFT code's whole resistance differed from SIESTA's by a median 1.9%, and by at most 17%.", "adhesion": "Works of adhesion missed our lab check, on 12 similar pairs, nearly all with Cu. Clean cells at 0 K differed from the measurements, most of which were made hot, by 99% of their size on average (10 too high).", "our_tests_of_these_stacks": "In 12 stacks, longer leads with refined k-points moved the resistance by under 4%, but by 9% through graphene. In eight, denser k-points moved the work by under 1%. Relaxing 4 Å more of each lead moved the work by up to 3%, and the resistance by up to 4% in six joins and by 5, 9 and 21% through three crystalline films. In 11 such stacks drawn at random, a search of twice the effort from another seed found a form over 0.01 J/m² lower once, by 0.08 J/m². The match matters more: Mo(001) | TiN(001) | Mo(001) had about three times the resistance and twice the adhesion with Mo[100] along TiN[110], atom for atom, as with their cube axes aligned, at 8:9 cells.", "limits": "The film has no vacancies or grain boundaries, and its atoms are at rest, so it lacks a real film's own resistivity, and its resistance needn't rise with its thickness. A real liner is often amorphous, off its formula or oxidised. A small repeat has no widely spaced misfit dislocations, and fixes the crystals' orientation and strain."}, "layers_in_r²SCAN": {"lower Ru": {"crystal": "hcp", "surface_cells": 15, "principal_strains_in_the_plane_percent": [1.5, -1.6], "strain_along_the_normal_percent": 0.0}, "TiN": {"crystal": "rock salt", "surface_cells": 12, "principal_strains_in_the_plane_percent": [3.8, -1.7], "height_from_its_lowest_atom_to_its_highest_A": 7.42, "mean_and_largest_distance_of_an_atom_from_its_crystal's_site_A": [0.06, 0.25], "least_angle_between_its_closest_rows_of_metal_atoms_and_those_of_the_crystal_below_deg": 19}, "upper Mo": {"crystal": "bcc", "surface_cells": 14, "principal_strains_in_the_plane_percent": [-0.9, -2.5], "strain_along_the_normal_percent": 1.6, "least_angle_between_its_closest_rows_of_metal_atoms_and_those_of_the_crystal_below_deg": 0}, "atoms_added_to_the_lower_and_the_upper_lead's_perfect_face": [0, -2]}, "resistance": {"by_method": {"r²SCAN": {"specific_resistance_fOhm_m2": 2.67, "conductance_per_fOhm_m2": 0.2955, "perfect_crystal's_ballistic_conductance_per_fOhm_m2": {"lower Ru": 1.68, "upper Mo": 1.2}, "percent_of_channels_reflected": {"lower Ru": 82.4, "upper Mo": 75.4}, "percent_that_must_reflect_for_want_of_a_channel_at_the_same_wavevector_of_this_cell": {"lower Ru": 29.0, "upper Mo": 0.0}, "change_in_the_resistance_on_every_other_k_point_percent": 1.6}, "PBEsol": {"specific_resistance_fOhm_m2": 2.47, "conductance_per_fOhm_m2": 0.3149, "perfect_crystal's_ballistic_conductance_per_fOhm_m2": {"lower Ru": 1.67, "upper Mo": 1.24}, "percent_of_channels_reflected": {"lower Ru": 81.1, "upper Mo": 74.6}, "percent_that_must_reflect_for_want_of_a_channel_at_the_same_wavevector_of_this_cell": {"lower Ru": 26.0, "upper Mo": 0.0}, "change_in_the_resistance_on_every_other_k_point_percent": 1.5}, "LAK": {"specific_resistance_fOhm_m2": 2.81, "conductance_per_fOhm_m2": 0.2826, "perfect_crystal's_ballistic_conductance_per_fOhm_m2": {"lower Ru": 1.69, "upper Mo": 1.16}, "percent_of_channels_reflected": {"lower Ru": 83.3, "upper Mo": 75.5}, "percent_that_must_reflect_for_want_of_a_channel_at_the_same_wavevector_of_this_cell": {"lower Ru": 32.0, "upper Mo": 0.0}, "change_in_the_resistance_on_every_other_k_point_percent": 1.7}}, "range_across_methods_as_percent_of_their_mean": 12.7, "what_it_adds_to_a_via_of_10_by_10_nm_in_r²SCAN_ohm": 26.7}, "adhesion": {"lower Ru | TiN": {"work_of_adhesion_J_m2": {"r²SCAN": 2.65, "PBEsol": 3.26, "RPBE": 1.87}, "work_functions_of_the_parted_faces_in_r²SCAN_eV": {"lower half": 4.96, "upper half": 6.66}}, "TiN | upper Mo": {"work_of_adhesion_J_m2": {"r²SCAN": 4.53, "PBEsol": 5.49, "RPBE": 3.79}, "work_functions_of_the_parted_faces_in_r²SCAN_eV": {"lower half": 6.61, "upper half": 4.65}}}, "with_copper_for_comparison": {"Cu(111) | 7 atomic planes of N-terminated TiN(111) | Cu(111)": {"specific_resistance_fOhm_m2": {"r²SCAN": 2.62, "PBEsol": 2.2, "LAK": 2.89}, "work_of_adhesion_J_m2": {"r²SCAN": 1.85, "PBEsol": 2.19, "RPBE": 0.94}}}, "bonds_and_charges_in_r²SCAN": {"lower Ru | TiN": {"spacing_of_the_two_first_layers_A": 1.78, "their_ranges_of_heights_A": [0.16, 0.35], "pairs_of_the_two_materials": {"Ru-N": {"shortest_A": 1.98, "within_2.59_A": {"per_nm2": 22.1, "mean_A": 2.15}}, "Ru-Ti": {"shortest_A": 2.86, "within_3.48_A": {"per_nm2": 26.3, "mean_A": 3.11}}}, "atoms_at_the_interface": {"lower Ru": {"Ru": {"atoms": 15, "mean_bader_charge_e": 0.27}}, "TiN": {"N": {"atoms": 12, "mean_bader_charge_e": -1.46}}}}, "TiN | upper Mo": {"spacing_of_the_two_first_layers_A": 1.22, "their_ranges_of_heights_A": [0.08, 0.08], "pairs_of_the_two_materials": {"N-Mo": {"shortest_A": 2.09, "within_2.59_A": {"per_nm2": 37.9, "mean_A": 2.13}}, "Ti-Mo": {"shortest_A": 2.87, "within_3.48_A": {"per_nm2": 37.9, "mean_A": 3.01}}}, "atoms_at_the_interface": {"TiN": {"N": {"atoms": 12, "mean_bader_charge_e": -1.67}}, "upper Mo": {"Mo": {"atoms": 12, "mean_bader_charge_e": 0.76}}}}, "the leads' deeper relaxed planes": {"lower Ru": {"Ru": {"atoms": 30, "mean_bader_charge_e": 0.01}}, "upper Mo": {"Mo": {"atoms": 28, "mean_bader_charge_e": 0.01}}}, "net_bader_charge_e_per_nm2": {"lower Ru": 4.6, "TiN": -14.3, "upper Mo": 9.7}}, "structure": {"about": "The relaxed slab. Its first 30 atoms and its next 28 are perfect crystal, which the lower and the upper lead continue.", "cell_A": [[8.0601, 0.0, 0.0], [1.6828, 11.7742, 0.0], [0.0, 0.0, 41.0]], "atoms_A": [["Ru", -0.005, 0.002, 8.632], ["Ru", 6.779, 2.357, 8.632], ["Ru", 5.504, 4.712, 8.632], ["Ru", 4.228, 7.067, 8.632], ["Ru", 2.953, 9.422, 8.632], ["Ru", 2.681, 0.002, 8.632], ["Ru", 1.406, 2.357, 8.632], ["Ru", 8.191, 4.712, 8.632], ["Ru", 6.915, 7.067, 8.632], ["Ru", 5.64, 9.422, 8.632], ["Ru", 5.368, 0.002, 8.632], ["Ru", 4.093, 2.357, 8.632], ["Ru", 2.817, 4.712, 8.632], ["Ru", 1.542, 7.067, 8.632], ["Ru", 8.326, 9.422, 8.632], ["Ru", 3.009, 10.987, 6.5], ["Ru", 8.111, 1.568, 6.5], ["Ru", 6.835, 3.922, 6.5], ["Ru", 5.56, 6.277, 6.5], ["Ru", 4.284, 8.632, 6.5], ["Ru", 5.696, 10.987, 6.5], ["Ru", 2.737, 1.568, 6.5], ["Ru", 1.462, 3.922, 6.5], ["Ru", 8.246, 6.277, 6.5], ["Ru", 6.971, 8.632, 6.5], ["Ru", 8.382, 10.987, 6.5], ["Ru", 5.424, 1.568, 6.5], ["Ru", 4.148, 3.922, 6.5], ["Ru", 2.873, 6.277, 6.5], ["Ru", 1.598, 8.632, 6.5], ["Mo", 7.885, 10.148, 31.982], ["Mo", 7.138, 0.897, 31.982], ["Mo", 8.074, 3.42, 31.982], ["Mo", 0.951, 5.943, 31.982], ["Mo", 1.887, 8.466, 31.982], ["Mo", 2.823, 10.989, 31.982], ["Mo", 2.077, 1.738, 31.982], ["Mo", 3.013, 4.261, 31.982], ["Mo", 3.95, 6.784, 31.982], ["Mo", 4.886, 9.307, 31.982], ["Mo", 4.139, 0.056, 31.982], ["Mo", 5.076, 2.579, 31.982], ["Mo", 6.012, 5.102, 31.982], ["Mo", 6.948, 7.625, 31.982], ["Mo", 6.385, 9.728, 34.246], ["Mo", 5.639, 0.477, 34.246], ["Mo", 6.575, 3.0, 34.246], ["Mo", 7.511, 5.523, 34.246], ["Mo", 8.448, 8.046, 34.246], ["Mo", 9.384, 10.569, 34.246], ["Mo", 0.577, 1.318, 34.246], ["Mo", 1.514, 3.841, 34.246], ["Mo", 2.45, 6.364, 34.246], ["Mo", 3.386, 8.887, 34.246], ["Mo", 4.323, 11.41, 34.246], ["Mo", 3.576, 2.159, 34.246], ["Mo", 4.513, 4.682, 34.246], ["Mo", 5.449, 7.205, 34.246], ["Ru", 3.02, 10.922, 14.939], ["Ru", 8.136, 1.509, 15.015], ["Ru", 6.926, 3.88, 14.946], ["Ru", 5.531, 6.235, 14.938], ["Ru", 4.315, 8.6, 14.933], ["Ru", 5.688, 11.048, 14.933], ["Ru", 2.671, 1.565, 15.0], ["Ru", 1.527, 4.017, 14.961], ["Ru", 8.186, 6.279, 14.941], ["Ru", 6.886, 8.657, 15.077], ["Ru", 8.4, 11.021, 15.059], ["Ru", 5.437, 1.543, 15.016], ["Ru", 4.251, 3.948, 15.089], ["Ru", 2.867, 6.31, 14.952], ["Ru", 1.599, 8.565, 15.053], ["Ru", 9.731, 11.761, 12.914], ["Ru", 6.789, 2.336, 12.922], ["Ru", 5.514, 4.694, 12.902], ["Ru", 4.231, 7.056, 12.886], ["Ru", 2.93, 9.406, 12.89], ["Ru", 2.688, 0.022, 12.884], ["Ru", 1.422, 2.358, 12.911], ["Ru", 8.204, 4.711, 12.885], ["Ru", 6.922, 7.094, 12.886], ["Ru", 5.646, 9.416, 12.909], ["Ru", 5.387, 0.002, 12.916], ["Ru", 4.103, 2.367, 12.93], ["Ru", 2.846, 4.699, 12.9], ["Ru", 1.539, 7.082, 12.91], ["Ru", 8.316, 9.414, 12.923], ["Ru", 3.015, 10.984, 10.753], ["Ru", 8.114, 1.565, 10.776], ["Ru", 6.845, 3.915, 10.756], ["Ru", 5.566, 6.271, 10.767], ["Ru", 4.286, 8.634, 10.767], ["Ru", 5.695, 10.991, 10.752], ["Ru", 2.741, 1.572, 10.758], ["Ru", 1.467, 3.925, 10.755], ["Ru", 8.248, 6.276, 10.75], ["Ru", 6.971, 8.642, 10.758], ["Ru", 8.385, 10.984, 10.769], ["Ru", 5.427, 1.568, 10.773], ["Ru", 4.162, 3.92, 10.764], ["Ru", 2.872, 6.275, 10.769], ["Ru", 1.592, 8.63, 10.76], ["N", 5.737, 11.365, 16.89], ["N", 6.844, 0.653, 16.677], ["N", 1.549, 1.59, 16.754], ["N", 4.461, 2.526, 16.671], ["N", 7.257, 3.523, 16.886], ["N", 2.012, 4.536, 16.857], ["N", 4.831, 5.518, 16.747], ["N", 7.711, 6.459, 16.881], ["N", 2.498, 7.456, 16.729], ["N", 5.326, 8.427, 16.737], ["N", 8.208, 9.44, 16.537], ["N", 2.904, 10.431, 16.88], ["Ti", 2.327, -0.001, 17.697], ["Ti", 5.152, 0.963, 17.815], ["Ti", 7.958, 1.927, 17.866], ["Ti", 2.735, 2.914, 17.694], ["Ti", 5.547, 3.921, 17.715], ["Ti", 8.381, 4.863, 17.756], ["Ti", 3.13, 5.868, 17.84], ["Ti", 5.991, 6.812, 17.799], ["Ti", 8.859, 7.809, 17.731], ["Ti", 3.621, 8.817, 17.766], ["Ti", 6.415, 9.761, 17.751], ["Ti", 9.228, 10.786, 17.785], ["N", 4.667, 10.08, 19.08], ["N", 7.489, 11.072, 19.048], ["N", 0.554, 0.278, 19.074], ["N", 3.369, 1.275, 19.059], ["N", 6.198, 2.244, 19.09], ["N", 0.966, 3.225, 19.104], ["N", 3.795, 4.198, 19.056], ["N", 6.601, 5.178, 19.102], ["N", 1.377, 6.177, 19.095], ["N", 4.215, 7.154, 19.088], ["N", 7.048, 8.134, 19.058], ["N", 1.817, 9.103, 19.052], ["Ti", 2.887, 10.437, 20.256], ["Ti", 5.745, 11.389, 20.253], ["Ti", 6.874, 0.592, 20.293], ["Ti", 1.663, 1.581, 20.264], ["Ti", 4.476, 2.586, 20.255], ["Ti", 7.263, 3.557, 20.29], ["Ti", 2.048, 4.523, 20.283], ["Ti", 4.868, 5.519, 20.293], ["Ti", 7.718, 6.512, 20.276], ["Ti", 2.477, 7.491, 20.283], ["Ti", 5.299, 8.442, 20.281], ["Ti", 8.125, 9.446, 20.251], ["N", 3.563, 8.795, 21.512], ["N", 6.395, 9.769, 21.5], ["N", 9.233, 10.744, 21.496], ["N", 4.0, 11.729, 21.492], ["N", 5.125, 0.946, 21.498], ["N", 7.962, 1.924, 21.508], ["N", 2.721, 2.902, 21.507], ["N", 5.54, 3.886, 21.524], ["N", 8.36, 4.869, 21.528], ["N", 3.121, 5.849, 21.524], ["N", 5.961, 6.822, 21.523], ["N", 8.785, 7.808, 21.514], ["Ti", 1.804, 9.12, 22.682], ["Ti", 4.642, 10.111, 22.678], ["Ti", 7.491, 11.09, 22.663], ["Ti", 0.558, 0.292, 22.682], ["Ti", 3.382, 1.27, 22.683], ["Ti", 6.2, 2.237, 22.705], ["Ti", 0.959, 3.225, 22.714], ["Ti", 3.788, 4.206, 22.703], ["Ti", 6.601, 5.197, 22.722], ["Ti", 1.386, 6.17, 22.726], ["Ti", 4.211, 7.152, 22.721], ["Ti", 7.035, 8.143, 22.703], ["N", 2.415, 7.535, 23.945], ["N", 5.274, 8.519, 23.915], ["N", 8.14, 9.496, 23.901], ["N", 2.94, 10.461, 23.893], ["N", 5.791, 11.426, 23.886], ["N", 6.941, 0.613, 23.898], ["N", 1.707, 1.579, 23.903], ["N", 4.515, 2.556, 23.92], ["N", 7.32, 3.537, 23.933], ["N", 2.067, 4.518, 23.947], ["N", 4.866, 5.508, 23.962], ["N", 7.661, 6.527, 23.958], ["Mo", 2.81, 10.998, 27.44], ["Mo", 1.991, 1.738, 27.471], ["Mo", 3.018, 4.267, 27.479], ["Mo", 4.03, 6.786, 27.479], ["Mo", 4.93, 9.318, 27.428], ["Mo", 4.096, 0.057, 27.455], ["Mo", 4.994, 2.581, 27.472], ["Mo", 6.062, 5.109, 27.508], ["Mo", 7.028, 7.629, 27.464], ["Mo", 7.9, 10.163, 27.429], ["Mo", 7.069, 0.896, 27.466], ["Mo", 8.025, 3.423, 27.468], ["Mo", 1.027, 5.946, 27.501], ["Mo", 1.954, 8.473, 27.443], ["Mo", 9.385, 10.562, 29.714], ["Mo", 0.568, 1.305, 29.725], ["Mo", 1.508, 3.837, 29.732], ["Mo", 2.463, 6.38, 29.739], ["Mo", 3.402, 8.889, 29.718], ["Mo", 4.317, 11.4, 29.718], ["Mo", 3.568, 2.146, 29.727], ["Mo", 4.508, 4.687, 29.736], ["Mo", 5.468, 7.221, 29.736], ["Mo", 6.393, 9.725, 29.714], ["Mo", 5.629, 0.465, 29.723], ["Mo", 6.569, 2.99, 29.731], ["Mo", 7.515, 5.535, 29.739], ["Mo", 8.467, 8.056, 29.728], ["Mo", 6.4, 9.832, 25.157], ["Mo", 9.29, 10.789, 25.158], ["Mo", 4.101, 11.753, 25.157], ["Mo", 5.26, 0.949, 25.148], ["Mo", 8.089, 1.936, 25.129], ["Mo", 2.837, 2.928, 25.127], ["Mo", 5.643, 3.924, 25.134], ["Mo", 8.428, 4.951, 25.118], ["Mo", 3.147, 5.968, 25.111], ["Mo", 5.887, 6.957, 25.155], ["Mo", 8.672, 7.929, 25.192], ["Mo", 3.503, 8.88, 25.174]]}, "run_times": ["r²SCAN relaxation of a bulk crystal, in our DFT code, 3 runs (1 to 2 atoms): 5 to 8 s each on 8 vCPUs (AMD EPYC).", "r²SCAN relaxation of the bulk crystals on their common plane lattice, in our DFT code (2 atoms): 97 s on 16 vCPUs (AMD EPYC).", "search for the stack's forms with the learned potentials PET-MAD-XS and PET-MAD, 2 runs (227 atoms): 1,546 to 1,552 s each on 16 vCPUs (AMD EPYC).", "r²SCAN relaxation of the stack, in our DFT code, 5 runs (226 to 227 atoms): 64 to 225 s each on one H200.", "r²SCAN single point of a strained bulk crystal, in our DFT code, 2 runs (1 to 2 atoms): 34 to 50 s each on 16 vCPUs (AMD EPYC).", "r²SCAN single point, in our DFT code, 4 runs (70 to 227 atoms): 48 to 180 s each on one H200.", "r²SCAN relaxation of one of the parted halves, in our DFT code, 4 runs (70 to 159 atoms): 10 to 81 s each on one H200.", "r²SCAN single point, in our DFT code (75 atoms): 59 s on one H100.", "PBEsol relaxation of a bulk crystal, in our DFT code, 2 runs (1 to 2 atoms): 5 to 10 s each on 8 vCPUs (AMD EPYC).", "PBEsol single point, in our DFT code, 5 runs (70 to 227 atoms): 22 to 86 s each on one H200.", "RPBE relaxation of a bulk crystal, in our DFT code, 2 runs (1 to 2 atoms): 5 to 10 s each on 8 vCPUs (AMD EPYC).", "RPBE single point, in our DFT code, 4 runs (70 to 159 atoms): 26 to 47 s each on one H200.", "RPBE single point, in our DFT code (227 atoms): 101 s on one H100.", "PBEsol single point of a strained bulk crystal, in our DFT code (1 atoms): 36 s on 16 vCPUs (AMD EPYC).", "RPBE single point of a strained bulk crystal, in our DFT code (1 atoms): 36 s on 16 vCPUs (AMD EPYC).", "r²SCAN transmission in our DFT code (372 atoms): 218 s on one H200.", "PBEsol transmission in our DFT code (372 atoms): 208 s on one H200.", "LAK transmission in our DFT code (372 atoms): 256 s on one H200."]}